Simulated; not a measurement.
{"formula": "Ca2NiRh3Ge4", "space_group": "P-4m2", "property": "Bader charges", "method": {"name": "r²SCAN, with Bader's analysis of the density", "program": "our DFT code", "known_error": "In our tests on over 100 crystals, our DFT code's and VASP's mean charges of an element differed by 0.01 e in the median, and by about 0.3 e at most, in perchlorates, where our DFT code's match a calculation with all the electrons."}, "notes": ["Sites are numbered by element in the order of the structure's list, and are given only where an element's atoms differ by 0.05 e or more.", "A Bader charge is not an oxidation state: in a salt it's usually smaller, and in an alloy it also counts how the atoms share the space.", "Our own script averages the atoms' charges, and gives any maximum of the density on a bond between two like atoms of a non-metal or metalloid to those atoms.", "Electrons between the atoms, as in an electride, count as an atom's unless the density has a maximum there."], "caution": "The crystal's structure or ground state is in some doubt; see the notes after the results.", "values": {"mean_charges_e": {"Ca": 1.43, "Ni": -0.2, "Rh": -0.9, "Ge": 0.01}, "charges_of_unlike_sites_e": {"Rh1": -0.73, "Rh2": -0.98, "Ge1": 0.16, "Ge2": 0.17, "Ge3": -0.15}, "mean_basin_volumes_Å3": {"Ca": 13.3, "Ni": 15.0, "Rh": 21.3, "Ge": 17.5}}, "structure": {"cell": {"a": 4.162, "c": 10.122}, "sites": [["Ca", "2g", 0, 0.5, 0.2487], ["Ni", "1a", 0, 0, 0], ["Rh", "1b", 0.5, 0.5, 0], ["Rh", "2g", 0, 0.5, 0.6314], ["Ge", "1c", 0.5, 0.5, 0.5], ["Ge", "1d", 0, 0, 0.5], ["Ge", "2g", 0, 0.5, 0.8754]], "relaxed_in": "r²SCAN", "starting_structure": "a calculated one from the Alexandria database"}, "ground_state": {"method": "r²SCAN", "program": "our DFT code", "energy_above_hull_meV_per_atom": 106, "magnetic_order": "antiferromagnetic", "kind_of_order_is_decided_in_this_method": false}, "notes_on_the_results": {"notes": ["The remaining notes are on the crystal's structure and ground state.", "The magnetic order is undecided, since the lowest states are too close to rank with confidence. DFT often gives a metal weak moments that the real one lacks, so this one's may not be real."]}, "run_times": {"this_property": ["Our DFT code, r²SCAN single point with Bader charges (20 atoms, 288 k-points, spin-polarised): 96 s on 16 vCPUs (Intel Xeon)."]}}